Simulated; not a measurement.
{"film": "amorphous Ga–Zn oxide (Ga:Zn = 1:1)", "defect": "one added H", "series": "Added H atoms in amorphous Ga–Zn oxide (Ga:Zn = 1:1), from site to site", "method": "Plane-wave PAW DFT in our DFT code, at the one k-point (¼, ¼, ¼) and at the film's own fixed lattice. r²SCAN found the structures, with the middle of a smooth cutoff at 330 eV in the searches and then at 540 eV. HSE06, DD-PBE0 and HISS are single points at those structures, at 510 eV. DD-PBE0 has 1/ε∞ = 0.306 of exact exchange, by the film's calculated ε∞, and HISS is a double range-separated hybrid. An even number of electrons was relaxed without spin, and then tested for a lower magnetic state in r²SCAN, but in the hybrids only at saddles with a narrow gap. \"HSE06, relaxed\" is no single point, but has each structure converged again in HSE06. At each charge DFT relaxed starting structures about the site, and for a full shell that stayed there a learned potential proposed more. The lowest form at the site was taken, which needn't be the lowest in the cell. Where hops were searched, it then settled, step by step, into any lower minimum that it reaches with its electrons kept, either over less than 0.2 eV or, if that minimum is no hop away, by a way no higher than its lowest hop. Values are for the settled form unless they say otherwise. H was searched throughout one sphere, of radius 3.5 Å about an O, so its forms lie at different places. At +1 it's a hydroxyl. At −1 it was searched as H⁻ on metal, and separately as a hydroxyl beside two electrons that metals trap within 4.2 Å of the H, and a level takes the lower of those in each method unless it says otherwise. That second search mostly began by drawing two metals together as the O between them made way. It had no learned potential, hops or settling, so how fast its form arises is unknown, and charge 0 wasn't started from it. A hop moves an O or H by over 1.5 Å to another site, or changes what an H is bonded to. It keeps any trapped electrons at every minimum and saddle on its way, and in r²SCAN has a barrier back of at least 0.15 eV. Its barrier is r²SCAN's highest saddle over the start, with no zero-point energy or correction for images. Where it has several, those within 0.1 eV of that one were tested too, and some lower ones, as where its prefactor is large. Its rate adds the waiting time over any of them that lengthens the wait by a quarter or more in some method. An untested one may still be the slowest. A rate is along that one way, and counts no time in any minimum but the start. A hop's end may fall further. A single hop may be undone, so these aren't the activation energies of diffusion. Climbing-image nudged elastic bands (NEBs) ran towards the likeliest neighbouring minima. A saddle was sought at each hump, and any that converged was relaxed down both sides, until saddles, or NEBs with no hump, joined the two ends, or a few rounds had run. The lowest hops found are given, with each sort of end in turn. Rates are from harmonic transition-state theory with quantum modes and no thermal expansion, times Skodje and Truhlar's tunnelling factor for a parabolic barrier. A prefactor is one saddle's rate divided by exp(−barrier/kT), so it includes the zero-point energy, which the barrier leaves out. Every method's rate has r²SCAN's prefactor, in which any other mode within 15 cm⁻¹ of zero counts as 15. The modes are the whole cell's, at the lower cutoff. Structures and charges are r²SCAN's. In, Ga and Zn count as bonded to O within 2.65, 2.35 and 2.5 Å, and to H within 2.45, 2.2 and 2.25. A bond to O is broken or made if it passes that by 0.15 Å on both sides. Coordinates are in Å from the O, the vacant site, the H or the middle of two H.", "film's_making": "The film is modelled by 8 cubic, periodic and stoichiometric cells of 162 atoms, with no surface and no hydrogen of their own. A learned potential cooled each from a melt, at 10 K/ps from 1,900 to 700 K, at no pressure. r²SCAN relaxed the cells to zero pressure, though a cube keeps a shear stress of about 1 GPa, and aged them: it put a vacancy (neutral, and +2) or a proton at each O, or a hydride beside each metal atom, relaxed, undid that and relaxed again, and kept any form that was over 0.04 eV lower with no O–O or metal–metal bond. A wider search can still find lower ones. A sputtered or ALD film isn't made so, and its structure may differ.", "known_errors": "At 34 sites r²SCAN's search was repeated with twice the effort and another seed. Of their 50 lowest barriers, 37 stayed within 0.05 eV. The rest moved by a median of 24%, and three several-fold, mostly as the defect began in another form. At the full cutoff and with opposite finite differences, 12 hops' r²SCAN prefactors moved by 0.08 of a decade (root mean square; 20%), but the harmonic approximation itself wasn't tested. Converged again in cells eight times as large, in r²SCAN at the lower cutoff, 61 barriers moved by 0.10 eV (root mean square; 12% of their mean), and most where the defect rearranges the film widely. Nine more had saddles whose filled level lay over r²SCAN's conduction edge or within 0.3 eV of it, and at least four of those ionised. Even with their electrons kept at the defect, the nine fell by 25% on average (17% in HSE06 at those structures), and two by over 75%. At the same structures, 31 r²SCAN barriers differed in VASP by 0.05 eV (root mean square; 6%). Against the RPA at the same structures, 36 barriers of defects with H were on average 12% lower in r²SCAN, and 7 to 8% in HSE06 and DD-PBE0, while HISS's scattered by 12%. For 24 of bare vacancies, the root mean square difference was 5% in HSE06 and DD-PBE0, 10% in r²SCAN and 14% in HISS. ", "lab_check": "We found no measurement of single hops in a film, or of H⁻'s, so only H⁺'s long-range diffusion was tested. For H⁺ in crystalline In₂O₃, HSE06's diffusivity at 450 °C was 6 times the measured one, within our bar of 30 times, but its activation energy was 44% (0.21 eV) too high, which misses our bar of 25%. In amorphous InGaZnO₄, HSE06's diffusivity (a geometric mean of eight cells) was off from four measured ones by a factor of 12 (from the logarithms' root mean square), within the bar of 30, being about 12 times too low at 100 °C and 19 times too high at 400. Its activation energy was 54% (0.44 eV) over the slope through those four, which misses the bar of 25%, and the other methods' were 46 to 68% over. The search was widened after the first comparison, in which HSE06 had a factor of 14 and 61%. The four are from one study, by way of a later paper's figure, of films rich in H whose ratio we took to be 1:1:1, and don't lie on one line: deuterium's slope up to 200 °C is 0.89 eV, and H's from 300 °C is 1.29. In crystalline ZnO, where we set no bar as measured slopes disagree, HSE06's diffusivity at 300 °C was about 85 times two measured ones, which traps may lower. Models of films' anneals and transistors' drift that were built on like calculations have missed their tests against measurements.", "cell": {"atoms": "Ga36 Zn36 O90", "side_Å": 12.53, "film's_density_g/cm³": 5.17}, "site": "cell 2, site 98, an O that was chosen at random, apart from its cell's others", "charges": [{"charge": "+1", "start": {"hydrogen_is": "a hydroxyl", "hydrogen": [{"nearest_O_Å": 0.977, "next_O_Å": 2.0, "between_those_O_Å": 2.92, "nearest_O's_metals": "Zn at 2.05 Å (4 O), Zn at 2.05 Å (4 O), Ga at 2.19 Å (5 O)", "Bader_charge_e": 0.59}]}, "search": "34 relaxations at neighbouring places, 76 NEBs and 84 saddles, after pooling with another search in this cell", "hops": [{"hop": "the proton moves to another O", "saddles_on_the_way": 4, "H_moves_Å": [4.29], "film's_change": {"furthest_move": "Ga by 1.52 Å", "move_over_0.5_Å": "1 Ga, 3 O and 3 Zn", "bonds_broken": "3 Ga–O and 2 Zn–O", "bonds_made": "3 Ga–O and 3 Zn–O"}, "saddle": {"its_unstable_mode_moves_most": "H", "hydrogen": [{"nearest_O_Å": 1.013, "next_O_Å": 1.55, "between_those_O_Å": 2.49, "nearest_O's_metals": "Ga at 1.92 Å (4 O), Zn at 1.96 Å (4 O)", "Bader_charge_e": 0.61}], "atoms_within_3.5_Å_of_the_moving_H_xyz": "H 0.00 0.00 0.00; O -0.43 -0.59 -0.70; O 0.19 0.50 1.45; Ga -0.98 -1.66 0.79; Zn -1.55 0.85 -1.40; Zn 0.86 2.19 0.51; O 1.92 1.29 -1.11; Zn 1.99 -0.81 -1.40; Ga 2.01 0.11 1.78; O 2.59 -0.94 0.43; O -2.53 -0.89 1.57; O 0.21 -2.55 1.84; O -0.52 2.24 -2.24; O -2.59 1.92 0.00; Zn -0.89 0.94 3.08; O 2.54 1.88 1.49", "imaginary_wavenumber_cm⁻¹": 37}, "end": {"hydrogen_is": "a hydroxyl", "hydrogen": [{"nearest_O_Å": 0.978, "next_O_Å": 2.05, "between_those_O_Å": 3.03, "nearest_O's_metals": "Zn at 1.96 Å (4 O), Ga at 1.97 Å (5 O)", "Bader_charge_e": 0.6}]}, "end_over_the_start_eV": {"r²SCAN": -0.03, "HSE06": -0.03, "DD-PBE0": -0.04, "HISS": -0.04, "HSE06, relaxed": -0.04}, "barrier_eV": {"r²SCAN": 0.59, "HSE06": 0.55, "DD-PBE0": 0.52, "HISS": 0.5, "HSE06, relaxed": 0.55}, "barrier's_range_across_methods": {"eV": 0.08, "percent_of_their_mean": 16}, "zero-point_change_eV": 0.02, "rates": {"100 °C": {"prefactor_THz": 0.34, "log10_of_the_rate_per_second": {"r²SCAN": 3.6, "HSE06": 4.1, "DD-PBE0": 4.5, "HISS": 4.8, "HSE06, relaxed": 4.1}, "range_in_decades": 1.1, "H's_rate_over_D's": 1.2}, "250 °C": {"prefactor_THz": 0.35, "log10_of_the_rate_per_second": {"r²SCAN": 5.9, "HSE06": 6.2, "DD-PBE0": 6.5, "HISS": 6.7, "HSE06, relaxed": 6.3}, "range_in_decades": 0.8, "H's_rate_over_D's": 1.2}, "400 °C": {"prefactor_THz": 0.34, "log10_of_the_rate_per_second": {"r²SCAN": 7.1, "HSE06": 7.4, "DD-PBE0": 7.6, "HISS": 7.8, "HSE06, relaxed": 7.4}, "range_in_decades": 0.6, "H's_rate_over_D's": 1.1}}}, {"hop": "the proton moves to another O", "saddles_on_the_way": 1, "H_moves_Å": [1.88], "film's_change": {"furthest_move": "O by 0.65 Å", "move_over_0.5_Å": "2 O", "bonds_broken": "1 Ga–O", "bonds_made": "1 Ga–O"}, "saddle": {"its_unstable_mode_moves_most": "H", "hydrogen": [{"nearest_O_Å": 1.179, "next_O_Å": 1.33, "between_those_O_Å": 2.49, "nearest_O's_metals": "Ga at 1.91 Å (5 O), Zn at 2.01 Å (4 O), Zn at 2.14 Å (4 O)", "Bader_charge_e": 0.61}], "atoms_within_3.5_Å_of_the_moving_H_xyz": "H 0.00 0.00 0.00; O 1.05 -0.30 -0.44; O -1.17 0.59 0.26; Ga 1.98 0.88 0.73; O 0.79 -0.20 2.25; Zn -0.52 2.29 -0.56; Zn 0.19 -0.27 -2.39; Ga -2.24 -0.94 -0.52; O -1.33 -2.22 0.58; Zn -0.98 -1.29 2.20; O 1.17 2.49 0.42; O -1.78 -0.27 -2.21; O 0.62 1.75 -2.31; Zn 2.35 -1.82 -0.51; Zn -2.25 1.44 1.80", "imaginary_wavenumber_cm⁻¹": 948}, "end": {"hydrogen_is": "a hydroxyl", "hydrogen": [{"nearest_O_Å": 1.013, "next_O_Å": 1.67, "between_those_O_Å": 2.67, "nearest_O's_metals": "Ga at 1.94 Å (5 O), Zn at 2.00 Å (4 O), Zn at 2.19 Å (4 O)", "Bader_charge_e": 0.63}]}, "end_over_the_start_eV": {"r²SCAN": 0.26, "HSE06": 0.31, "DD-PBE0": 0.34, "HISS": 0.41, "HSE06, relaxed": 0.31}, "barrier_eV": {"r²SCAN": 0.71, "HSE06": 0.77, "DD-PBE0": 0.81, "HISS": 0.88, "HSE06, relaxed": 0.76}, "barrier's_range_across_methods": {"eV": 0.17, "percent_of_their_mean": 22}, "zero-point_change_eV": -0.14, "rates": {"100 °C": {"prefactor_THz": 370.0, "log10_of_the_rate_per_second": {"r²SCAN": 5.0, "HSE06": 4.2, "DD-PBE0": 3.7, "HISS": 2.7, "HSE06, relaxed": 4.2}, "range_in_decades": 2.3, "H's_rate_over_D's": 5.0}, "250 °C": {"prefactor_THz": 89.0, "log10_of_the_rate_per_second": {"r²SCAN": 7.1, "HSE06": 6.6, "DD-PBE0": 6.2, "HISS": 5.5, "HSE06, relaxed": 6.6}, "range_in_decades": 1.7, "H's_rate_over_D's": 3.1}, "400 °C": {"prefactor_THz": 44.0, "log10_of_the_rate_per_second": {"r²SCAN": 8.3, "HSE06": 7.9, "DD-PBE0": 7.6, "HISS": 7.0, "HSE06, relaxed": 7.9}, "range_in_decades": 1.3, "H's_rate_over_D's": 2.4}}}, {"hop": "the proton moves to another O", "saddles_on_the_way": 4, "H_moves_Å": [2.3], "film's_change": {"furthest_move": "Ga by 1.53 Å", "move_over_0.5_Å": "1 Ga, 3 O and 2 Zn", "bonds_broken": "3 Ga–O and 2 Zn–O", "bonds_made": "3 Ga–O and 2 Zn–O"}, "saddle": {"its_unstable_mode_moves_most": "H", "hydrogen": [{"nearest_O_Å": 1.213, "next_O_Å": 1.23, "between_those_O_Å": 2.4, "nearest_O's_metals": "Ga at 1.92 Å (4 O), Zn at 2.03 Å (4 O), Zn at 2.05 Å (5 O)", "Bader_charge_e": 0.59}], "atoms_within_3.5_Å_of_the_moving_H_xyz": "H 0.00 0.00 0.00; O -0.23 -0.69 -0.97; O -0.06 0.39 1.16; Zn -1.74 -0.79 0.42; Ga 1.57 -1.34 -0.97; Zn 0.35 0.66 -2.37; Zn 0.91 -0.95 2.16; O 2.10 0.39 -1.39; Ga 0.54 2.13 1.49; O 1.55 -2.15 0.70; O -0.67 2.22 -2.23; O -3.25 0.27 0.07; O -1.70 -2.41 1.40; O -0.55 3.31 0.63; O 2.35 2.24 1.12; Ga 2.78 1.95 -0.67", "imaginary_wavenumber_cm⁻¹": 774}, "end": {"hydrogen_is": "a hydroxyl", "hydrogen": [{"nearest_O_Å": 1.015, "next_O_Å": 1.6, "between_those_O_Å": 2.61, "nearest_O's_metals": "Ga at 1.96 Å (4 O), Zn at 2.00 Å (4 O), Zn at 2.13 Å (4 O)", "Bader_charge_e": 0.61}]}, "end_over_the_start_eV": {"r²SCAN": 0.37, "HSE06": 0.32, "DD-PBE0": 0.31, "HISS": 0.34, "HSE06, relaxed": 0.31}, "barrier_eV": {"r²SCAN": 0.98, "HSE06": 0.95, "DD-PBE0": 0.95, "HISS": 1.0, "HSE06, relaxed": 0.95}, "barrier's_range_across_methods": {"eV": 0.06, "percent_of_their_mean": 6}, "zero-point_change_eV": -0.09, "other_saddles_that_slow_it": [{"over_r²SCAN's_highest_eV": {"r²SCAN": -0.01, "HSE06": 0.0, "DD-PBE0": -0.03, "HISS": -0.12}, "imaginary_wavenumber_cm⁻¹": 178, "zero-point_change_eV": 0.03, "prefactor_THz": {"100 °C": 1.9, "250 °C": 2.3, "400 °C": 2.5}}], "rates": {"100 °C": {"prefactor_THz": 39.0, "log10_of_the_rate_per_second": {"r²SCAN": -1.0, "HSE06": -0.6, "DD-PBE0": -0.3, "HISS": -0.1, "HSE06, relaxed": -0.6}, "range_in_decades": 0.8, "H's_rate_over_D's": 1.3}, "250 °C": {"prefactor_THz": 15.0, "log10_of_the_rate_per_second": {"r²SCAN": 2.9, "HSE06": 3.1, "DD-PBE0": 3.4, "HISS": 3.4, "HSE06, relaxed": 3.2}, "range_in_decades": 0.5, "H's_rate_over_D's": 1.4}, "400 °C": {"prefactor_THz": 8.8, "log10_of_the_rate_per_second": {"r²SCAN": 5.0, "HSE06": 5.2, "DD-PBE0": 5.3, "HISS": 5.3, "HSE06, relaxed": 5.2}, "range_in_decades": 0.4, "H's_rate_over_D's": 1.4}}, "notes": ["Its rates, and H's over D's (in r²SCAN), count the other saddle given too, while the barrier and the prefactor beside them are those of r²SCAN's highest alone. A height over it is from single points at both saddles, as the search left them, with spin tested only at a narrow gap. Relaxed HSE06 takes HSE06's."]}, {"hop": "the proton moves to another O", "saddles_on_the_way": 1, "H_moves_Å": [3.53], "film's_change": {"furthest_move": "Ga by 0.88 Å", "move_over_0.5_Å": "1 Ga and 3 Zn", "bonds_broken": "1 Ga–O and 2 Zn–O", "bonds_made": "1 Ga–O and 2 Zn–O"}, "saddle": {"its_unstable_mode_moves_most": "H", "hydrogen": [{"nearest_O_Å": 1.179, "next_O_Å": 1.26, "between_those_O_Å": 2.44, "nearest_O's_metals": "Ga at 2.02 Å (5 O), Zn at 2.03 Å (4 O), Zn at 2.08 Å (4 O)", "Bader_charge_e": 0.61}], "atoms_within_3.5_Å_of_the_moving_H_xyz": "H 0.00 0.00 0.00; O 0.16 0.33 -1.12; O -0.16 -0.45 1.16; Zn -0.54 2.03 -0.15; Zn 0.83 -2.01 0.60; Ga -0.59 -1.31 -2.02; Zn 1.60 0.54 1.84; O 0.79 2.19 1.17; O 2.53 -0.79 0.55; O -2.30 -0.81 -1.21; O 0.31 -2.72 -1.08; Zn 1.17 1.64 -2.31; O -2.43 1.94 -0.18; Zn -0.58 -0.28 3.05; Ga 3.36 0.21 -0.88", "imaginary_wavenumber_cm⁻¹": 740}, "end": {"hydrogen_is": "a hydroxyl", "hydrogen": [{"nearest_O_Å": 0.98, "next_O_Å": 1.85, "between_those_O_Å": 2.79, "nearest_O's_metals": "Zn at 2.00 Å (4 O), Zn at 2.05 Å (4 O), Zn at 2.15 Å (4 O)", "Bader_charge_e": 0.6}]}, "end_over_the_start_eV": {"r²SCAN": 0.31, "HSE06": 0.33, "DD-PBE0": 0.35, "HISS": 0.42, "HSE06, relaxed": 0.33}, "barrier_eV": {"r²SCAN": 1.03, "HSE06": 1.06, "DD-PBE0": 1.09, "HISS": 1.16, "HSE06, relaxed": 1.06}, "barrier's_range_across_methods": {"eV": 0.14, "percent_of_their_mean": 13}, "zero-point_change_eV": -0.15, "rates": {"100 °C": {"prefactor_THz": 440.0, "log10_of_the_rate_per_second": {"r²SCAN": 0.8, "HSE06": 0.3, "DD-PBE0": 0.0, "HISS": -1.0, "HSE06, relaxed": 0.3}, "range_in_decades": 1.8, "H's_rate_over_D's": 4.4}, "250 °C": {"prefactor_THz": 120.0, "log10_of_the_rate_per_second": {"r²SCAN": 4.2, "HSE06": 3.9, "DD-PBE0": 3.6, "HISS": 2.9, "HSE06, relaxed": 3.8}, "range_in_decades": 1.3, "H's_rate_over_D's": 2.9}, "400 °C": {"prefactor_THz": 64.0, "log10_of_the_rate_per_second": {"r²SCAN": 6.1, "HSE06": 5.9, "DD-PBE0": 5.7, "HISS": 5.1, "HSE06, relaxed": 5.8}, "range_in_decades": 1.0, "H's_rate_over_D's": 2.3}}}]}, {"charge": "−1", "start": {"hydrogen_is": "H on metal", "hydrogen": [{"nearest_O_Å": 2.397, "its_metals": "Ga at 1.57 Å (3 O), Ga at 2.18 Å (4 O)", "Bader_charge_e": -0.45}]}, "search": "43 relaxations at neighbouring places, 22 NEBs and 31 saddles", "ionising": "It can give electrons to the conduction band, as it becomes a hydroxyl. In r²SCAN the lowest such way found has its top 1.14 eV over the start. That is only an upper bound, and has no rate, since the band lies well over its true edge at this k-point.", "hops": [{"hop": "H moves among the metals", "saddles_on_the_way": 2, "H_moves_Å": [2.46], "film's_change": {"furthest_move": "O by 1.81 Å", "move_over_0.5_Å": "3 O", "bonds_broken": "1 Ga–O and 1 Zn–O", "bonds_made": "1 Ga–O"}, "saddle": {"its_unstable_mode_moves_most": "H", "hydrogen": [{"nearest_O_Å": 2.275, "its_metals": "Zn at 1.78 Å (4 O), Ga at 2.07 Å (4 O)", "Bader_charge_e": -0.48}], "atoms_within_3.5_Å_of_the_moving_H_xyz": "H 0.00 0.00 0.00; Zn -1.41 -0.31 -1.04; Ga 1.05 -1.66 -0.65; Ga 1.27 1.33 -1.31; O 2.24 -0.06 -0.41; Zn -0.84 2.09 0.73; O -0.31 0.87 -2.22; O -2.36 0.44 0.60; O -0.78 -2.25 -0.74; O -0.38 -0.63 2.54; O 0.80 2.75 -0.18; Ga -2.14 -0.59 2.17; Zn 0.61 -2.18 2.25; O 1.69 -2.80 0.65; Ga 3.18 0.46 1.12", "imaginary_wavenumber_cm⁻¹": 355}, "end": {"hydrogen_is": "H on metal", "hydrogen": [{"nearest_O_Å": 2.395, "its_metals": "Zn at 1.60 Å (3 O), Zn at 1.86 Å (4 O)", "Bader_charge_e": -0.44}]}, "end_over_the_start_eV": {"r²SCAN": -0.45, "HSE06": -0.48, "DD-PBE0": -0.49, "HISS": -0.5, "HSE06, relaxed": -0.48}, "barrier_eV": {"r²SCAN": 0.39, "HSE06": 0.35, "DD-PBE0": 0.38, "HISS": 0.47, "HSE06, relaxed": 0.35}, "barrier's_range_across_methods": {"eV": 0.12, "percent_of_their_mean": 31}, "zero-point_change_eV": -0.07, "other_saddles_that_slow_it": [{"over_r²SCAN's_highest_eV": {"r²SCAN": -0.18, "HSE06": -0.17, "DD-PBE0": -0.21, "HISS": -0.33}, "imaginary_wavenumber_cm⁻¹": 89, "zero-point_change_eV": 0.01, "prefactor_THz": {"100 °C": 1.6, "250 °C": 1.8, "400 °C": 1.9}}], "rates": {"100 °C": {"prefactor_THz": 79.0, "log10_of_the_rate_per_second": {"r²SCAN": 8.5, "HSE06": 9.1, "DD-PBE0": 8.8, "HISS": 7.5, "HSE06, relaxed": 9.1}, "range_in_decades": 1.5, "H's_rate_over_D's": 1.5}, "250 °C": {"prefactor_THz": 51.0, "log10_of_the_rate_per_second": {"r²SCAN": 9.8, "HSE06": 10.1, "DD-PBE0": 10.0, "HISS": 9.2, "HSE06, relaxed": 10.1}, "range_in_decades": 0.9, "H's_rate_over_D's": 1.3}, "400 °C": {"prefactor_THz": 42.0, "log10_of_the_rate_per_second": {"r²SCAN": 10.4, "HSE06": 10.7, "DD-PBE0": 10.6, "HISS": 10.1, "HSE06, relaxed": 10.6}, "range_in_decades": 0.6, "H's_rate_over_D's": 1.2}}, "notes": ["Its rates, and H's over D's (in r²SCAN), count the other saddle given too, while the barrier and the prefactor beside them are those of r²SCAN's highest alone. A height over it is from single points at both saddles, as the search left them, with spin tested only at a narrow gap. Relaxed HSE06 takes HSE06's."]}, {"hop": "H moves among the metals", "saddles_on_the_way": 4, "H_moves_Å": [4.28], "film's_change": {"furthest_move": "O by 1.80 Å", "move_over_0.5_Å": "4 O and 1 Zn", "bonds_broken": "1 Ga–O and 3 Zn–O", "bonds_made": "1 Ga–O and 2 Zn–O"}, "saddle": {"its_unstable_mode_moves_most": "H", "hydrogen": [{"nearest_O_Å": 2.493, "its_metals": "Zn at 1.53 Å (2 O), Zn at 1.67 Å (4 O)", "Bader_charge_e": -0.41}], "atoms_within_3.5_Å_of_the_moving_H_xyz": "H 0.00 0.00 0.00; Zn 0.79 1.00 0.85; Zn -1.22 -0.63 -0.95; O -0.42 -2.35 -0.73; O -0.49 0.63 -2.37; O 0.06 -1.52 1.99; O 2.17 -0.44 -1.19; O -2.56 0.52 0.19; O -0.21 2.57 0.92; Ga 1.38 0.76 -2.29; O 2.33 0.37 1.76; Zn 1.54 -2.35 -0.96; Ga -1.94 2.25 0.54; Ga 1.90 -1.42 1.99; Ga -0.84 -2.93 0.99", "imaginary_wavenumber_cm⁻¹": 102}, "end": {"hydrogen_is": "H on metal", "hydrogen": [{"nearest_O_Å": 2.252, "its_metals": "Zn at 1.60 Å (3 O), Zn at 1.69 Å (3 O)", "Bader_charge_e": -0.42}]}, "end_over_the_start_eV": {"r²SCAN": 0.27, "HSE06": 0.2, "DD-PBE0": 0.18, "HISS": 0.14, "HSE06, relaxed": 0.2}, "barrier_eV": {"r²SCAN": 0.48, "HSE06": 0.46, "DD-PBE0": 0.46, "HISS": 0.43, "HSE06, relaxed": 0.47}, "barrier's_range_across_methods": {"eV": 0.05, "percent_of_their_mean": 10}, "zero-point_change_eV": 0.01, "rates": {"100 °C": {"prefactor_THz": 3.2, "log10_of_the_rate_per_second": {"r²SCAN": 6.1, "HSE06": 6.3, "DD-PBE0": 6.3, "HISS": 6.7, "HSE06, relaxed": 6.2}, "range_in_decades": 0.6, "H's_rate_over_D's": 0.9}, "250 °C": {"prefactor_THz": 3.7, "log10_of_the_rate_per_second": {"r²SCAN": 8.0, "HSE06": 8.1, "DD-PBE0": 8.2, "HISS": 8.4, "HSE06, relaxed": 8.1}, "range_in_decades": 0.4, "H's_rate_over_D's": 1.0}, "400 °C": {"prefactor_THz": 4.1, "log10_of_the_rate_per_second": {"r²SCAN": 9.0, "HSE06": 9.2, "DD-PBE0": 9.2, "HISS": 9.4, "HSE06, relaxed": 9.1}, "range_in_decades": 0.3, "H's_rate_over_D's": 1.0}}}]}], "note_on_the_runs": "A run of rough relaxations has up to four, with the time of all and the steps of the longest.", "run_times": ["rough r²SCAN relaxations of a search, in our DFT code, 21 runs (163 atoms): 306 to 1,124 s each on 4 vCPUs (AMD EPYC, Intel Xeon).", "rough r²SCAN bands, with their saddles and descents, in our DFT code, 90 runs (163 atoms): 128 to 5,202 s each on 4 vCPUs (AMD EPYC, Intel Xeon).", "rough r²SCAN bands, with their saddles and descents, in our DFT code, 6 runs (163 atoms): 25 to 68 s each on one H100.", "rough r²SCAN bands, with their saddles and descents, in our DFT code, 2 runs (163 atoms): 197 to 397 s each on 8 vCPUs (Intel Xeon).", "r²SCAN saddle search and single point, in our DFT code, 7 runs (163 atoms): 163 to 573 s each on 8 vCPUs (AMD EPYC, Intel Xeon).", "a rough r²SCAN saddle and its descents, in our DFT code, 2 runs (163 atoms): 320 to 334 s each on 4 vCPUs (AMD EPYC).", "single points in HSE06, DD-PBE0, HISS, with the search for lower states, in our DFT code, 12 runs (163 atoms): 38 to 56 s each on one H100.", "HSE06 saddle search and single point, in our DFT code, 6 runs (163 atoms): 23 to 75 s each on one H100.", "r²SCAN relaxation and single point, in our DFT code, 6 runs (163 atoms): 134 to 249 s each on 8 vCPUs (AMD EPYC, Intel Xeon).", "HSE06 relaxation and single point, in our DFT code, 6 runs (163 atoms): 21 to 27 s each on one H100.", "the whole cell's rough r²SCAN force constants, by finite differences, in our DFT code, 13 runs (163 atoms): 162 to 234 s each on one H100.", "single points in r²SCAN, HSE06, DD-PBE0, HISS, with the search for lower states, in our DFT code, 8 runs (163 atoms): 38 to 57 s each on one H100."]}